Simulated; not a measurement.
{"formula": "Zr2RhSi", "space_group": "Amm2", "property": "Bader charges", "method": {"name": "r²SCAN, with Bader's analysis of the density", "program": "our DFT code", "known_error": "In our tests on over 100 crystals, our DFT code's and VASP's mean charges of an element differed by 0.01 e in the median, and by about 0.3 e at most, in perchlorates, where our DFT code's match a calculation with all the electrons."}, "notes": ["Sites are numbered by element in the order of the structure's list, and are given only where an element's atoms differ by 0.05 e or more.", "A Bader charge is not an oxidation state: in a salt it's usually smaller, and in an alloy it also counts how the atoms share the space.", "Our own script averages the atoms' charges, and gives any maximum of the density on a bond between two like atoms of a non-metal or metalloid to those atoms.", "Electrons between the atoms, as in an electride, count as an atom's unless the density has a maximum there."], "structure": {"cell": {"a": 3.939, "b": 3.655, "c": 10.177}, "sites": [["Zr", "2a", 0, 0, 0], ["Zr", "2b", 0.5, 0, 0.2886], ["Rh", "2a", 0, 0, 0.7229], ["Si", "2b", 0.5, 0, 0.5633]], "relaxed_in": "r²SCAN", "starting_structure": "a calculated one from the Alexandria database"}, "values": {"mean_charges_e": {"Zr": 1.54, "Rh": -1.75, "Si": -1.32}, "charges_of_unlike_sites_e": {"Zr1": 1.5, "Zr2": 1.58}, "mean_basin_volumes_Å3": {"Zr": 14.6, "Rh": 23.0, "Si": 21.0}}, "ground_state": {"method": "r²SCAN", "program": "our DFT code", "energy_above_hull_meV_per_atom": 82, "magnetic_order": "none"}, "run_times": {"this_property": ["Our DFT code, r²SCAN single point with Bader charges (4 atoms, 2,880 k-points): 25 s on 4 vCPUs (AMD EPYC)."]}}